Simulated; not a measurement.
{"formula": "RbGaCr2O8", "space_group": "C2/m", "property": "surface energy and band edges", "of": {"face": "(1 1 -2)", "termination": "O, with O at 0.14 Å and 2 O at 0.98 Å beneath it as cut"}, "method": {"name": "r²SCAN on a slab, with HSE06 for the band edges that are marked so", "program": "dft", "known_error": "In our tests on ten faces, ionisation energies were on average 0.4 eV off in HSE06 and 0.8 in r²SCAN, and up to 1.1 and 1.7 too low (MgO), and seven faces' affinities 0.3 and 0.4 eV off on average, and up to 0.9 and 1.2; the surface energy is untested."}, "notes": ["The band edges are the crystal's own, and leave out the face's states in the gap.", "The cut breaks 10.0 Rb–O (2.95 to 3.22 Å) and 3.3 Ga–O (1.96 Å) bonds per nm², for the two new faces together.", "The slab is bare and stoichiometric. A learned potential (PET-OMat) chose its cut and starting positions, from which r²SCAN relaxed it, with its middle held. A reconstruction may have been missed.", "The remaining notes are on the crystal's structure and ground state.", "In a chromate or an alkali metal's vanadate, the gap in r²SCAN can be too wide, as four were by 15 to 23% in our tests."], "structure": {"cell": {"a": 8.59, "b": 5.442, "c": 8.035, "beta": 95.94}, "sites": [["Rb", "2a", 0, 0, 0], ["Ga", "2c", 0, 0, 0.5], ["Cr", "4i", 0.3771, 0, 0.695], ["O", "4i", 0.2278, 0, 0.5518], ["O", "4i", 0.3231, 0, 0.8794], ["O", "8j", 0.0159, 0.2491, 0.327]], "relaxed_in": "r²SCAN", "starting_structure": "a calculated one from the Materials Cloud three-dimensional crystals database, as copied in the data set Massive Atomic Diversity", "slab": {"atoms": 72, "thickness_A": 18.6, "surface_cell": {"a": 5.08, "b": 11.94, "gamma": 96.9}}}, "values": {"surface_energy_J_per_m2": 0.29, "ionisation_energy_eV": 8.07, "electron_affinity_eV": 5.41, "ionisation_energy_hse06_eV": 8.8, "electron_affinity_hse06_eV": 5.04, "gap_at_face_eV": 2.3, "filled_surface_states_above_valence_top_eV": 0.36, "tensile_surface_stress_averaged_over_directions_N_per_m": 0.3, "outer_atoms_move_out_from_slab_middle_A": {"O": -0.01}}, "ground_state": {"method": "r²SCAN", "program": "dft", "energy_above_hull_meV_per_atom": 0, "magnetic_order": "none"}, "run_times": {"this_property": ["The learned potential PET-OMat, first guess at the structure, which DFT may not use (12 atoms): 7 s on 4 vCPUs (AMD EPYC).", "The learned potential PET-OMat, screening and relaxations of candidate slabs, 3 runs (at most 128 atoms): from 99 s (1 face) to 8.4 min (13 faces) on 16 vCPUs (Intel Xeon), summing to 12 min.", "r²SCAN relaxation in a fixed cell, 6 runs (cell with vacuum): from 22 s (48 atoms, 6 k-points, 5 steps) to 50 s (72 atoms, 6 k-points, 6 steps) on 16 vCPUs (Intel Xeon), summing to 3.5 min.", "r²SCAN single point, 8 runs (cell with vacuum): from 9 s (48 atoms, 6 k-points) to 53 s (72 atoms, 12 k-points) on 16 vCPUs, summing to 3.2 min.", "r²SCAN single point, 4 runs: from 9 s (12 atoms, 72 k-points) to 28 s (24 atoms, 48 k-points) on 4 vCPUs (Intel Xeon), summing to 76 s.", "r²SCAN single point with band energies, 3 runs (bands at 22 k-points, cell with vacuum): from 48 s (60 atoms, 12 k-points) to 78 s (72 atoms, 8 k-points) on 16 vCPUs (Intel Xeon), summing to 3.1 min.", "r²SCAN single point with band energies, 2 runs (12 atoms, bands at 1 k-point): 8 s (48 k-points) and 9 s (63 k-points) on 4 vCPUs (Intel Xeon).", "HSE06 single point with band energies (12 atoms, 63 k-points, bands at 5 k-points): 19 s on 16 vCPUs (Intel Xeon).", "HSE06 single point, 3 runs (6 k-points, cell with vacuum): from 42 s (36 atoms) to 2.0 min (48 atoms) on 16 vCPUs, summing to 3.7 min.", "Together these used 6.9 vCPU-hours.", "These runs were for 3 cuts of its faces together."]}}